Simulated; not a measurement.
{"formula": "Cd4SeS3", "space_group": "Pmn2_1", "property": "effective masses", "method": {"name": "r²SCAN+rVV10 without spin–orbit coupling or phonons, as the bare bands' conductivity masses, averaged over each edge's carriers at 300 K", "program": "The DFT code and BoltzTraP2 26.3.1", "known_error": "In our tests against HSE06 with spin–orbit coupling, r²SCAN's mean masses were 8% off for the electrons of 12 semiconductors and 13% off for the holes of nine, which were mostly too light."}, "notes": ["A carrier's mass is the harmonic mean over directions.", "The distance to the next band is the least at one k-point, among the states within 0.1 eV of the edge.", "The remaining notes are on the crystal's structure and ground state.", "The gap in r²SCAN+rVV10 is typically 20 to 30% too narrow, by our tests."], "values": {"electron_mass_mₑ": 0.15, "electron_masses_by_direction_mₑ": {"along c": 0.14, "along a": 0.15, "along b": 0.15}, "electron_density_of_states_mass_mₑ": 0.14, "effective_density_of_conduction_states_at_300_K_per_cm3": 1.4e+18, "conduction_bottom_at": "Γ", "distance_to_the_next_conduction_band_eV": 1.49, "hole_mass_mₑ": 1.2, "hole_masses_by_direction_mₑ": {"along a": 1.0, "along b": 1.1, "along c": 1.5}, "hole_density_of_states_mass_mₑ": 1.7, "effective_density_of_valence_states_at_300_K_per_cm3": 5.4e+19, "valence_top_at": "Γ", "distance_to_the_next_valence_band_eV": 0.0}, "structure": {"cell": {"a": 8.371, "b": 7.25, "c": 6.812}, "sites": [["Cd", "2a", 0, 0.163, 0], ["Cd", "2a", 0, 0.8217, 0.4838], ["Cd", "4b", 0.2439, 0.6624, 0.9828], ["Se", "2a", 0, 0.1649, 0.6116], ["S", "2a", 0, 0.8295, 0.1113], ["S", "4b", 0.2491, 0.3342, 0.1104]], "relaxed_in": "r²SCAN+rVV10", "starting_structure": "a calculated one from the Alexandria database"}, "ground_state": {"method": "r²SCAN+rVV10", "program": "dft", "energy_above_hull_meV_per_atom": 2, "magnetic_order": "none"}, "run_times": {"this_property": ["r²SCAN+rVV10 single point with band energies, 6 runs (16 atoms, 24 k-points): from 14 s (bands at 57 k-points) to 49 s (bands at 320 k-points) on 16 vCPUs (AMD EPYC), summing to 3.0 min.", "BoltzTraP2, band interpolation and Boltzmann transport (16 atoms, 5 bands, 344 irreducible k-points): 11 s on 4 vCPUs (Intel Xeon).", "Together these used 49 vCPU-minutes."]}}